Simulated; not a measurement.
{"formula": "Rb2CdMnF6", "space_group": "Fm-3m", "property": "relaxed structure and formation energy", "method": {"name": "r²SCAN+U (U = 1.7 eV on Mn)", "program": "dft", "known_error": "On oxides and halides with a U in our tests, it missed measured formation enthalpies by 0.03 eV per atom and volumes by 1% on average. Its competing phases and elements may have used any of our builds. Put on one zero, their energies agreed within 0.13 meV per atom in nine of ten, but about one magnetic run in fifty ended in another state."}, "notes": ["A learned potential took the relaxation's first steps, and DFT finished it. No distortion of lower symmetry was looked for, except any that an order of spins or orbitals brings, so the crystal may be unstable against one.", "The hull is built from a list of measured and predicted phases of these elements, in the same method. Most of those were relaxed by a learned potential and then loosely by DFT, which in a few left the potential's cell as it was.", "The energies of the metals with a U, and of O₂, F₂ and Cl₂, each have a shift that is fitted to measured formation enthalpies.", "In our tests on fluorides of Cr and Co, the method favoured the metal's higher valence by about 0.2 eV per metal atom, which bears on the energy above the hull.", "The formation energy is relative to bcc Rb, hcp Cd, Mn's fitted energy and F₂'s fitted energy.", "Our list of phases has no other structure of this formula, so none was compared.", "Its gap is called direct or indirect in the zone of the magnetic cell, which is twice as large as the crystal's primitive cell and folds its bands.", "In our tests on five chlorides and bromides, the gap in r²SCAN with a U was up to 1.5 eV too narrow. We have tested no fluoride, whose gap may be several eV too narrow.", "r²SCAN+U can choose the wrong magnetic order, or give one to a crystal that really has none."], "values": {"formation_energy_eV_per_atom": -2.885, "energy_above_hull_meV_per_atom": 0, "band_gap_eV": 2.77, "gap_is_direct": true, "least_direct_gap_eV": 2.77, "density_g_per_cm3": 4.64, "volume_Å3_per_atom": 16.18, "magnetic_order": "antiferromagnetic", "kind_of_order_is_decided_in_this_method": true, "net_moment_μB_per_formula_unit": 0.0, "dimensions_of_bonding": 3, "is_polar": false, "nearest_neighbours_Å": {"Mn–F": 2.11, "Cd–F": 2.22, "Rb–F": 3.06}, "neighbours": {"Rb": "12 F at 3.06 Å [RbF₁₂ cuboctahedron]", "Cd": "6 F at 2.22 Å [CdF₆ octahedron]", "Mn": "6 F at 2.11 Å [MnF₆ octahedron]", "F": "1 Mn at 2.11 Å, 1 Cd at 2.22 Å (Mn–F–Cd 180°) and 4 Rb at 3.06 Å"}, "shortest_distances_of_other_pairs_Å": {"Rb–Cd": 3.75, "Rb–Mn": 3.75}, "lowest_mixture_of_other_formulas": [{"formula": "Rb3Cd2MnF9", "space_group": "P-3m1", "share_of_atoms": 0.5, "formation_energy_eV_per_atom": -2.831, "structure_is_from": "Alexandria"}, {"formula": "Rb3CdMn2F9", "space_group": "P-3m1", "share_of_atoms": 0.5, "formation_energy_eV_per_atom": -2.937, "structure_is_from": "Alexandria"}], "energy_above_that_mixture_meV_per_atom": -1}, "structure": {"cell": {"a": 8.65}, "sites": [["Rb", "8c", 0.25, 0.25, 0.25], ["Cd", "4a", 0, 0, 0], ["Mn", "4b", 0.5, 0.5, 0.5], ["F", "24e", 0.2564, 0, 0]], "relaxed_in": "r²SCAN+U (U = 1.7 eV on Mn)", "before_relaxation": {"source": "a calculated one from the Alexandria database", "space_group": "Fm-3m", "cell": {"a": 8.799}, "sites": [["Rb", "8c", 0.25, 0.25, 0.25], ["Cd", "4a", 0, 0, 0], ["Mn", "4b", 0.5, 0.5, 0.5], ["F", "24e", 0.2569, 0, 0]]}}, "notes_on_the_results": {"notes": ["Through its 6 F, Cd shares corners with 6 Mn. Through its 6 F, Mn shares corners with 6 Cd. That count leaves out Rb.", "The relaxed crystal is itself among the listed phases, one from Alexandria.", "Occupations of the d shells' natural orbitals, out of 1 for each spin, with U = 1.7 eV on Mn: Mn, majority 1.00 × 3, 0.99 × 2 and minority 0.07 × 2, 0.03 × 3."]}, "run_times": {"relaxation_and_ground_state": ["The learned potential PET-OMat, first guess at the structure, which DFT may not use (10 atoms): 6 s on 4 vCPUs (AMD EPYC).", "r²SCAN+U single point, 6 runs (spin-polarised): from 8 s (10 atoms, 4×4×4 k-mesh, light settings) to 25 s (20 atoms, 108 k-points) on 4 vCPUs (Intel Xeon), summing to 94 s.", "r²SCAN+U relaxation (10 atoms, 4×4×4 k-mesh, spin-polarised, 5 steps): 15 s on 4 vCPUs (Intel Xeon).", "r²SCAN+U single point with band energies, 2 runs (20 atoms, 108 k-points, spin-polarised): 20 s (bands at 12 k-points) and 41 s (bands at 43 k-points) on 16 vCPUs (Intel Xeon).", "Together these used 24 vCPU-minutes."]}}